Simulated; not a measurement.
{"formula": "Mg2Ge", "space_group": "Fm-3m", "property": "a U for most anions' p and metals' d shells, and the gap", "method": {"name": "ACBN0, starting from the crystal as relaxed in r²SCAN", "program": "Octopus 16.4; Quantum ESPRESSO 7.5", "run_in": "PBEsol+U by ACBN0", "as_run": ["Octopus calculated a U, less its J, for each shell below, from its own orbitals and occupations by ACBN0, self-consistently in PBEsol, without spin or spin–orbit coupling and with no atom moved."], "by_quantity": ["band gap: PBEsol with ACBN0's U's; with no U on a p shell"], "in_general": "ACBN0 gives most anions' p shells and most metals' filled or filling d shells a U, from their Hartree–Fock energy, self-consistently in PBEsol without spin–orbit coupling. Its orbitals aren't orthogonalised, which can change gaps by 1 eV. A magnet starts from its ground state's order, and its orbitals' states aren't searched. On 67 crystals, four magnetic, our tests missed measured gaps by 0.5 eV on average, and by up to 2.4. Octopus calculates the U's and the bands, and Quantum ESPRESSO checks the gap with the same U's. Our own scripts read the gaps from them."}, "notes": ["Octopus calculated a U, less its J, for each shell below, from its own orbitals and occupations by ACBN0, self-consistently in PBEsol, without spin or spin–orbit coupling and with no atom moved.", "The band edges were sought on the k-mesh, and at the ground state's own edges and nearest valleys.", "No p shell gets a U in this crystal, so a gap between s and p bands stays about as narrow as in plain PBEsol."], "caution": "Some of these results are doubtful; see the notes after them.", "structure": {"cell": {"a": 6.367}, "sites": [["Mg", "8c", 0.25, 0.25, 0.25], ["Ge", "4a", 0, 0, 0]], "relaxed_in": "r²SCAN", "starting_structure": "a measured one from the Crystallography Open Database"}, "values": {"band_gap_by_ACBN0_in_eV": "0 (with no U on a p shell)", "mean_U_of_the_most_electronegative_anion's_p_shell_by_ACBN0_in_eV": null}, "notes_on_the_results": {"notes": ["Warning: the run was set up for an insulator, so the U's of this metallic state are not settled.", "Hubbard U: Ge 3d 20.76 eV. No other shell gets one. A state counts towards a U by its share on that shell, so the U is smaller, often by half, where the shell's band mixes with another.", "Band gap: those U's give none (Quantum ESPRESSO, which checks it, gives none). In plain PBEsol, on the same structure, there is no gap."], "on_the_method": {"caveats": ["Warning: the run was set up for an insulator, so the U's of this metallic state are not settled."]}}, "run_times": {"this_calculation": ["Octopus, PBEsol ACBN0 self-consistent DFT+U ground state with a second run without U (3 atoms, 4×4×4 k-mesh, 28×28×28 real-space grid): 1.8 min on 16 vCPUs (Intel Xeon)."]}}